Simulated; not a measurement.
{"formula": "TbMo2SbO9", "space_group": "C2/c", "property": "effective masses", "method": {"name": "r²SCAN without spin–orbit coupling or phonons, as the bare bands' conductivity masses, averaged over each edge's carriers at 300 K", "program": "Our DFT code and BoltzTraP2 26.3.1"}, "notes": ["A carrier's mass is the harmonic mean over directions.", "The distance to the next band is the least at one k-point, among the states within 0.1 eV of the edge.", "A density-of-states mass gives the effective density of states at 300 K, and can lie under the conductivity mass where a band isn't parabolic.", "Real 4f levels, which are left out, can lie within the gap, and then take the place of a band edge.", "Coordinates of k are in the reciprocal axes of the conventional cell.", "The remaining notes are on the crystal's structure and ground state.", "Tb is calculated as trivalent, with its 4f electrons held in the core, so their moment and levels are left out. Its PAW file is pslibrary's, regenerated with an added f projector that was set by agreement with VASP.", "Tb's filled 4f level can really lie above the anions' bands, and narrow the gap greatly.", "The gap in r²SCAN is usually too narrow, unless a real 4f level lies inside it.", "The ground state's values with spin–orbit coupling are our DFT code's without it, plus the changes that VASP finds in r²SCAN, since our DFT code can't add it with our PAW files that hold 4f electrons in the core."], "caution": "Some of these results are doubtful; see the notes after them.", "values": {"electron_mass_mₑ": 2.7, "electron_masses_by_direction_mₑ": {"at 9° from [10−1]": 2.0, "at 4° from [101]": 3.3, "along b": 3.4}, "electron_density_of_states_mass_mₑ": 3.3, "effective_density_of_conduction_states_at_300_K_per_cm3": 1.5e+20, "conduction_bottom_at": "near k = (0.42, 0, 0.09)", "distance_to_the_next_conduction_band_eV": 0.03, "hole_mass_mₑ": 13, "hole_masses_by_direction_mₑ": {"at 4° from [10−1]": 6.4, "at 16° from [101]": 17, "along b": 48}, "hole_density_of_states_mass_mₑ": 8.3, "effective_density_of_valence_states_at_300_K_per_cm3": 6e+20, "valence_top_at": "Γ", "distance_to_the_next_valence_band_eV": 0.0}, "structure": {"cell": {"a": 12.929, "b": 14.146, "c": 10.74, "beta": 123.87}, "sites": [["Tb", "4e", 0, 0.1256, 0.25], ["Tb", "4e", 0, 0.6715, 0.25], ["Mo", "8f", 0.1534, 0.1064, 0.0268], ["Mo", "8f", 0.2464, 0.1881, 0.6959], ["Sb", "8f", 0.1351, 0.4826, 0.5348], ["O", "8f", 0.0183, 0.4419, 0.601], ["O", "8f", 0.0805, 0.0147, 0.899], ["O", "8f", 0.0835, 0.2137, 0.935], ["O", "8f", 0.1183, 0.2623, 0.2735], ["O", "8f", 0.135, 0.0878, 0.176], ["O", "8f", 0.1403, 0.1646, 0.5055], ["O", "8f", 0.1788, 0.2689, 0.7547], ["O", "8f", 0.1877, 0.4085, 0.9234], ["O", "8f", 0.2124, 0.4225, 0.2007]], "relaxed_in": "r²SCAN", "starting_structure": "a calculated one from the Materials Project"}, "ground_state": {"method": "r²SCAN", "program": "our DFT code", "energy_above_hull_meV_per_atom": 0, "magnetic_order_without_4f_moments": "none"}, "notes_on_the_results": {"on_the_method": {"known_error": "We have no test on bands as narrow as its holes', whose masses depend strongly on the functional, and whose real carriers often hop as small polarons."}}, "run_times": {"this_property": ["Our DFT code, r²SCAN single point with band energies, 6 runs (52 atoms, 18 k-points): from 17 s (bands at 1 k-point) to 2.1 min (bands at 183 k-points) on 16 vCPUs, summing to 7.8 min.", "BoltzTraP2, band interpolation and Boltzmann transport (52 atoms, 13 bands, 354 irreducible k-points): 4 s on 4 vCPUs (Intel Xeon).", "Together these used 2.1 vCPU-hours."]}}